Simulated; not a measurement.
{"formula": "WRh4Ir2", "space_group": "C2/m", "property": "Bader charges", "method": {"name": "r²SCAN, with Bader's analysis of the density", "program": "our DFT code", "known_error": "In our tests on over 100 crystals, our DFT code's and VASP's mean charges of an element differed by 0.01 e in the median, and by about 0.3 e at most, in perchlorates, where our DFT code's match a calculation with all the electrons."}, "notes": ["A Bader charge is not an oxidation state: in a salt it's usually smaller, and in an alloy it also counts how the atoms share the space.", "Our own script averages the atoms' charges, and gives any maximum of the density on a bond between two like atoms of a non-metal or metalloid to those atoms.", "Electrons between the atoms, as in an electride, count as an atom's unless the density has a maximum there.", "The values leave out spin–orbit coupling."], "structure": {"cell": {"a": 8.557, "b": 3.844, "c": 6.076, "beta": 98.35}, "sites": [["W", "2a", 0, 0, 0], ["Rh", "4i", 0.1441, 0, 0.4217], ["Rh", "4i", 0.4326, 0, 0.283], ["Ir", "4i", 0.2875, 0, 0.8589]], "relaxed_in": "r²SCAN", "starting_structure": "a calculated one from the Alexandria database"}, "values": {"mean_charges_e": {"W": 1.25, "Rh": -0.1, "Ir": -0.43}, "mean_basin_volumes_Å3": {"W": 12.2, "Rh": 13.9, "Ir": 15.6}}, "ground_state": {"method": "r²SCAN", "program": "our DFT code", "energy_above_hull_meV_per_atom": 36, "magnetic_order": "none"}, "run_times": {"this_property": ["Our DFT code, r²SCAN single point with Bader charges (7 atoms, 972 k-points): 15 s on 16 vCPUs (AMD EPYC)."]}}